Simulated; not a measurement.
{"formula": "ZnInCrSe4", "space_group": "Imma", "property": "magnetocrystalline anisotropy and orbital moments", "method": {"name": "r²SCAN with spin–orbit coupling, in the projected form, by second variation, without the spins' canting", "program": "dft", "known_error": "On insulators with first-row d³ or high-spin d⁵ ions in our tests, it missed the measured anisotropy by up to 0.35 meV per magnetic atom. On eight of those in the DFT code, second variation missed by up to 0.13 meV, which was half of that crystal's measured value, and gave the wrong sign for one with a tiny anisotropy. r²SCAN has no unique form for spins that can tilt. On 60 random magnets with small cells, in the DFT code but with older PAW data and coarser k-meshes, the spin–orbit part in its multicollinear form, which we trust less, differed from the projected form's by a median of 21%, and had the other sign for 6."}, "notes": ["The anisotropy is for 0 K, and includes the dipolar energy. We haven't tested the orbital moments against measurements.", "An element's sites are numbered as they come in the structure.", "The remaining notes are on the crystal's structure and ground state.", "r²SCAN can choose the wrong magnetic order, or give one to a crystal that really has none."], "caution": "Some of these results are doubtful; see the notes after them.", "values": {"anisotropy_constant_MJ_per_m3": 0.014, "anisotropy_energy_meV_per_magnetic_atom": 0.014, "easy_axis": "a", "hard_axis": "c", "direction_is_clear_of_the_known_error": false, "orbital_moments_μB": {"spins along a": {"Cr": -0.003, "Se1": 0.002, "Se2": 0.003}, "spins along b": {"Cr": -0.004, "Se1": 0.004, "Se2": 0.002}}}, "structure": {"cell": {"a": 7.636, "b": 7.681, "c": 10.932}, "sites": [["Zn", "4e", 0, 0.25, 0.6231], ["In", "4a", 0, 0, 0], ["Cr", "4c", 0.25, 0.25, 0.25], ["Se", "8h", 0, 0.0223, 0.2505], ["Se", "8i", 0.2474, 0.25, 0.0161]], "relaxed_in": "r²SCAN", "starting_structure": "a calculated one from the Alexandria database"}, "ground_state": {"method": "r²SCAN", "program": "dft", "energy_above_hull_meV_per_atom": 43, "magnetic_order": "antiferromagnetic"}, "notes_on_the_results": {"notes": ["In the calculated order, spins are parallel out to 3.82 Å, and opposed in all of the Cr–Cr pairs at 6.68 Å and in none at 7.64 Å. The real crystal's pattern can be another.", "Spin–orbit coupling is added to the collinear state by second variation. In r²SCAN the spin moments within atomic spheres are Cr ±2.92, Se1 ±0.07, Se2 ±0.04 μB. Without spin–orbit coupling, and on a rough k-mesh, the gap is about 1.2 eV.", "The easiest direction comes out as a. Spins along b cost 0.0145 meV per magnetic atom more, and along c, the hardest, 0.0461. The barrier between the first two is K = 0.0144 MJ/m³, to within about 0.0028 from the k-points and their smearing. K is less than semilocal functionals usually miss by in an insulator, so which direction is easier isn't settled.", "In meV per magnetic atom, the energy along b less that along a is made of −0.0145 from spin–orbit coupling in second variation and +0.0290 from the dipolar fields between the atoms (without a sample's shape). Half the change in each element's spin–orbit energy is Zn +0.0022, In +0.0053, Cr −0.0123, Se −0.0084. That splits what two elements cause together equally between them, and would add up to the first part if second order were exact.", "Orbital moments are means over a site's atoms, projected on orthogonalised (Löwdin) atomic orbitals, in second variation, and positive where parallel to the atom's spin.", "The dipolar part is summed over the spin density of the run without spin–orbit coupling. It leaves out each atom's field on itself, taking an atom to be all the points that lie nearest to it. With touching spheres as the atoms, it would be +0.0284 meV per magnetic atom, in place of +0.0290.", "In its projected form, r²SCAN sees the spin density only along the direction that is being tested, so a tilt of the spins away from that direction has no exchange field. Symmetry lets the spins cant when they lie along some of these directions. The projected form leaves out the energy of that canting, which can exceed the whole anisotropy, and reverse its sign. Second variation in the multicollinear form, which includes canting but can also give an ion a false anisotropy, above all one of spin ½, would make the whole energy along b less that along a +0.0336 meV per magnetic atom, in place of +0.0145.", "The finest k-mesh has 216 points, with a smearing of 0.05 eV. The directions are compared by their free energies at that smearing. The PAW data and the cutoff, of 528 eV, are the defaults of the DFT code.", "The remaining notes are on the crystal's structure and ground state.", "Without a U, the gap in r²SCAN of a compound with moments on an open d shell can be several times too narrow."]}, "run_times": {"this_property": ["r²SCAN single point (28 atoms, 3×3×3 k-mesh, spin-polarised): 15 s on 8 vCPUs (Intel Xeon).", "NumPy and SciPy, dipolar sum over the spin density: 11 s on 8 vCPUs (Intel Xeon).", "r²SCAN single point with force-theorem magnetic anisotropy, continued from the converged state, 2 runs (28 atoms, 3×3×3 k-mesh, 6×6×6 k-mesh for the non-self-consistent bands, spin-polarised): 3.5 to 4.1 min each on 8 vCPUs (Intel Xeon).", "Together these used 64 vCPU-minutes."]}}